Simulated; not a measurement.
{"formula": "Ba2Pt4AgAs3", "space_group": "P-4m2", "property": "orbital make-up of the electronic states", "method": {"name": "r²SCAN, with Löwdin's projections of the states", "program": "our DFT code", "known_error": "In our tests on 61 crystals, our DFT code and VASP agreed within 0.05 eV on a centre and 1 point on a share nine times in ten, but another choice of orbitals often changes a share by 10 to 60% of itself, and typically moves a centre by 0.1 eV, or by 0.3 for an early metal's d and 0.7 for a metal's p."}, "notes": ["Our DFT code projects the states on free atoms' orbitals, made orthogonal by Löwdin's method, and our own script averages over energy, so counts and shares are approximate.", "A shell's centre is the mean energy of the middle 80% of its filled states, over all its element's atoms, and its marks are the means around their 10% and 90% points. Its count includes its share of the bonds, so a formally empty shell has one too.", "Energies are from the Fermi level, and states are counted down to −12 eV, or −17 for Ba 5p, As 4s and As 4p. A shell may have gaps between its marks, so its centre is a mean and needn't be a level. Weight in a distant band can pull a mark far out, and the centre too.", "Densities of states are of both spins, and are converged to about 5%, except beside narrow peaks and in dips. Those at the Fermi level are averaged over about 0.1 eV, so beside a steep edge they take in its tail.", "The rest of the states lies in shells that aren't named, such as most elements' outer s, or in no orbital, as between the atoms. Most metals' empty p shells aren't projected on, so their neighbours' counts and shares take in part of that weight.", "The empty d shell of Ba is projected on for the shares, and not for the counts.", "The d shell of Ba is wide enough to take in part of the neighbours' states, so its weight at the Fermi level can be too high.", "These states are calculated without spin–orbit coupling, which would split Ba 5p and Pt 5d."], "structure": {"cell": {"a": 4.572, "c": 10.171}, "sites": [["Ba", "2g", 0, 0.5, 0.2526], ["Pt", "1a", 0, 0, 0], ["Pt", "1b", 0.5, 0.5, 0], ["Pt", "2g", 0, 0.5, 0.6341], ["Ag", "1c", 0.5, 0.5, 0.5], ["As", "1d", 0, 0, 0.5], ["As", "2g", 0, 0.5, 0.8795]], "relaxed_in": "r²SCAN", "starting_structure": "a calculated one from the Alexandria database"}, "values": {"filled_shells": {"Ba 5p": {"electrons_per_atom": 6.0, "centre_eV": -13.2, "lower_mark_eV": -13.6, "upper_mark_eV": -11.6}, "Pt 5d": {"electrons_per_atom": 9.1, "centre_eV": -3.21, "lower_mark_eV": -5.3, "upper_mark_eV": -1.4}, "Ag 4d": {"electrons_per_atom": 9.8, "centre_eV": -4.78, "lower_mark_eV": -5.6, "upper_mark_eV": -2.4}, "As 4s": {"electrons_per_atom": 1.7, "centre_eV": -11.55, "lower_mark_eV": -13.2, "upper_mark_eV": -5.5}, "As 4p": {"electrons_per_atom": 3.8, "centre_eV": -4.02, "lower_mark_eV": -6.2, "upper_mark_eV": -0.7}}, "states_at_the_fermi_level_per_eV_per_atom": 0.44, "mean_states_per_eV_per_atom_in_ranges_from_the_fermi_level": {"−1.5 to 0 eV": 0.52, "−0.3 to 0 eV": 0.42, "0 to 0.3 eV": 0.5, "0 to 1.5 eV": 0.34}, "shares_at_the_fermi_level_percent": {"Pt 5d": 37, "As 4p": 31, "Ba 5d": 16, "As 4s": 3, "Ag 4d": 1, "the rest": 12}, "states_at_the_fermi_level_per_eV_per_atom_of_its_element": {"Ba 5d": 0.36, "Pt 5d": 0.41, "Ag 4d": 0.062, "As 4s": 0.047, "As 4p": 0.46}}, "ground_state": {"method": "r²SCAN", "program": "our DFT code", "energy_above_hull_meV_per_atom": 100, "magnetic_order": "none"}, "notes_on_the_results": {"notes": ["Within 1.5 eV of the Fermi level the density of states, per eV and atom and averaged over about 0.1 eV, is highest (0.71) at −0.90 eV. Within 1.5 eV of the Fermi level it is lowest (0.26) at +1.40 eV."]}, "run_times": {"this_property": ["Our DFT code, r²SCAN single point with density of states, 2 runs (10 atoms, 256 k-points, 1,372-point k-mesh for the density of states): 30 to 42 s each on 16 vCPUs (AMD EPYC).", "Of these, the runs added for the analysis of the shells (methods run: r²SCAN) used 11 vCPU-minutes.", "Of these, the runs added for the analysis of the Fermi level (methods run: r²SCAN) used 8.0 vCPU-minutes.", "A calculation may also rest on runs that weren't added for it."]}}